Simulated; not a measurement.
{"formula": "La3VO6", "space_group": "Cmc2_1", "property": "magnetic ground state among collinear orders", "method": {"name": "r²SCAN+U (U = 1 eV on V)", "program": "dft", "known_error": "On oxides and halides with a U in our tests, it told rightly whether a magnet has a net moment or is an antiferromagnet in 158 of 184, missed measured ordered moments by 0.3 μB on average, and gave an order to 10 of 11 that really have none."}, "notes": ["The moments are spins alone, and a site's is that within a sphere whose radius is about 0.4 of its atom's shortest bond.", "In our tests on oxides, the gap in r²SCAN with a U missed measured ones by 0.5 eV on average, and was about as often too wide as too narrow."], "caution": "Some of these results are doubtful; see the notes after them.", "structure": {"cell": {"a": 9.417, "b": 11.84, "c": 5.743}, "sites": [["La", "4a", 0, 0.1051, 0], ["La", "8b", 0.1945, 0.3928, 0.0367], ["V", "4a", 0, 0.3075, 0.5739], ["O", "4a", 0, 0.286, 0.2438], ["O", "4a", 0, 0.453, 0.715], ["O", "8b", 0.1518, 0.2391, 0.7425], ["O", "8b", 0.1593, 0.0119, 0.2712]], "relaxed_in": "r²SCAN+U (U = 1 eV on V)", "starting_structure": "a calculated one from the Alexandria database"}, "values": {"magnetic_order": "ferromagnetic", "kind_of_order_is_decided_in_this_method": false, "net_moment_μB_per_formula_unit": 2.0, "magnetisation_T": 0.15, "site_moments_μB": {"V": 1.44}, "list_of_orders": [{"order": "parallel spins", "energy_meV_per_magnetic_atom": 0}, {"order": "spins opposed in none of the V–V pairs at 5.39 Å and half at 5.68 Å", "energy_meV_per_magnetic_atom": 0.3}, {"order": "spins opposed in none of the V–V pairs at 5.39 Å and all at 5.68 Å", "energy_meV_per_magnetic_atom": 0.5}, {"order": "spins opposed in all of the V–V pairs at 5.39 Å and none at 5.68 Å", "energy_meV_per_magnetic_atom": 0.5}]}, "ground_state": {"method": "r²SCAN+U", "program": "dft", "energy_above_hull_meV_per_atom": 64}, "notes_on_the_results": {"notes": ["By their coarse meshes of k-points, the list's energies can be several meV off.", "The lowest orders that were compared lie within 1 meV per magnetic atom of each other, so in this method the crystal would order only below about 10 K, if at all, unless other pairs of spins couple more strongly.", "The magnetic order is undecided, since the lowest states are too close to rank with confidence. One of them has opposed spins and no net moment, and the values are for another.", "This is the lowest state found from eight collinear starts. The list's distances and energies, per V, are from rougher runs with fewer k-points, on the structure relaxed from parallel spins. With the full k-points, and relaxed only where that promised a gain, the best other state lies 0.3 meV per V higher. The gap depends on the order: in r²SCAN+U and on the same k-points, another state, with opposed spins and no net moment, has a gap that is 0.11 eV wider. In the rougher runs, an opposed order at +0.9 meV per V has a gap in r²SCAN+U that is 0.22 eV wider than parallel spins'. The list leaves out further states, from +0.6 up.", "The electrons with a U may settle in several states, and this is the lowest that a search found in this cell."]}}